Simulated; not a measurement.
{"formula": "CaAl2S4", "space_group": "Pnma", "property": "band gap", "method": {"name": "HSE06, without phonons or spin–orbit coupling, but for the values that name the coupling", "program": "dft", "known_error": "In our tests on 150 semiconductors to which it gave 1 to 4 eV, HSE06 missed the measured gap by 0.3 eV on average, and was up to about 1 eV too narrow in ionic ones."}, "caution": "The crystal's structure or ground state is in some doubt; see the notes after the results.", "structure": {"cell": {"a": 13.52, "b": 7.402, "c": 6.031}, "sites": [["Ca", "4c", 0.2368, 0.25, 0.4981], ["Al", "4a", 0, 0, 0], ["Al", "4c", 0.4261, 0.25, 0.0925], ["S", "4c", 0.0702, 0.25, 0.2132], ["S", "4c", 0.4217, 0.25, 0.7218], ["S", "8d", 0.142, 0.508, 0.7565]], "relaxed_in": "r²SCAN", "starting_structure": "a guess, made by putting other elements into another crystal's structure, and relaxing or resizing it with learned potentials"}, "values": {"band_gap_eV": 3.89, "gap_type": "direct", "valence_top_at": "Γ", "conduction_bottom_at": "Γ", "least_direct_gap_eV": 3.89, "band_gap_with_spin_orbit_eV": 3.89}, "measured": ["Measured on CaAl2S4 (Fddd): band gap 4.83 eV (single crystal, 13 K, optical absorption).", "Measured on CaAl2S4 (Fddd): band gap 4.63 eV (single crystal, 300 K, optical energy gap).", "Measured on CaAl2S4 (Fddd): optical gap 4.83 eV (at 13 K, by optical absorption, on a single crystal)."], "ground_state": {"method": "r²SCAN", "program": "dft", "energy_above_hull_meV_per_atom": 29, "band_gap_eV": 3.36, "magnetic_order": "none"}, "notes_on_the_results": {"notes": ["Spin–orbit coupling doesn't change the gap in r²SCAN on this structure, and so is taken not to change HSE06's.", "The remaining notes are on the crystal's structure and ground state.", "The crystal lies 29 meV per atom above another structure of this formula, one from the Materials Project in space group Fddd."]}, "run_times": {"this_property": ["HSE06 single point with band energies (28 atoms, 8 k-points, bands at 4 k-points): 28 s on 16 vCPUs (AMD EPYC).", "r²SCAN+SOC single point with band energies (28 atoms, 18 k-points, with a search for the band edges over many further k-points): 30 s on 16 vCPUs (AMD EPYC).", "Together these used 15 vCPU-minutes.", "Of these, the runs added for a study of the band edges with spin–orbit coupling (methods run: r²SCAN+SOC) used 8.0 vCPU-minutes.", "A calculation may also rest on runs that weren't added for it."]}}